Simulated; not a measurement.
{"formula": "Cu5Zn2Ga2", "space_group": "C2/m", "property": "surface energy and work function", "of": {"face": "(5 1 0)", "termination": "Ga, with Cu5Zn2 at 0.29 Å beneath it as cut"}, "method": {"name": "r²SCAN on a slab", "program": "dft", "known_error": "In our r²SCAN tests, work functions were 0.2 eV too low on average and up to 0.7 (37 faces of 16 crystals), and five elements' mean surface energies within 21% of measurement; compounds' are untested."}, "notes": ["The surface stress is rough: in our test on one face of a metal, it went from 0.8 to 1.9 N/m with the mesh and the thickness.", "The cut breaks 15.5 Cu–Cu (2.52 to 2.88 Å), 13.7 Cu–Ga (2.41 to 2.72 Å), 13.7 Cu–Zn (2.49 to 2.81 Å), 3.4 Zn–Ga (2.70 Å) and 1.7 Zn–Zn (2.58 Å) bonds per nm², for the two new faces together.", "The slab is bare and stoichiometric. A learned potential (PET-OMat) chose its cut and starting positions, from which r²SCAN relaxed it. A reconstruction may have been missed, and no other thickness was tried."], "values": {"surface_energy_J_per_m2": 1.19, "work_function_eV": 4.49, "tensile_surface_stress_averaged_over_directions_N_per_m": 1.0, "outer_atoms_move_out_from_slab_middle_A": {"Ga": 0.11}}, "structure": {"cell": {"a": 12.305, "b": 4.056, "c": 4.969, "beta": 107.27}, "sites": [["Cu", "2a", 0, 0, 0], ["Cu", "4i", 0.2073, 0, 0.2888], ["Cu", "4i", 0.3893, 0, 0.066], ["Zn", "4i", 0.4146, 0, 0.6005], ["Ga", "4i", 0.1715, 0, 0.7576]], "relaxed_in": "r²SCAN", "starting_structure": "a calculated one from the Alexandria database", "slab": {"atoms": 54, "thickness_A": 12.2, "surface_cell": {"a": 4.97, "b": 11.86, "gamma": 98.9}}}, "ground_state": {"method": "r²SCAN", "program": "dft", "energy_above_hull_meV_per_atom": 45, "magnetic_order": "none"}, "run_times": {"this_property": ["The learned potential PET-OMat, first guess at the structure, which DFT may not use (9 atoms): 16 s on 4 vCPUs (AMD EPYC).", "The learned potential PET-OMat, screening and relaxations of candidate slabs, 4 runs (at most 112 atoms): from 39 s (1 face) to 5.2 min (17 faces) on 16 vCPUs, summing to 7.8 min.", "r²SCAN relaxation in a fixed cell, 3 runs (54 atoms, cell with vacuum): from 8.8 min (32 k-points, 4 steps) to 21 min (32 k-points, 5 steps) on 16 vCPUs, summing to 42 min.", "r²SCAN single point, 6 runs: from 54 s (9 atoms, 1,792 k-points) to 13 min (54 atoms, 55 k-points, cell with vacuum) on 16 vCPUs, summing to 29 min.", "Together these used 21 vCPU-hours.", "These runs were for 3 cuts of its faces together."]}}